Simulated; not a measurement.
{"formula": "Ba4CaU3O12", "space_group": "C2/m", "property": "relaxed structure and formation energy", "method": {"name": "r²SCAN+U (U = 1 eV on uranium)", "program": "dft", "known_error": "On oxides and halides of Ce and uranium in our tests, it missed measured formation enthalpies by 0.04 eV per atom on average."}, "notes": ["A learned potential took the relaxation's first steps, and DFT finished it. No distortion of lower symmetry was looked for, except any that an order of spins or orbitals brings, so the crystal may be unstable against one.", "The values with spin–orbit coupling rest on a further run, with no atom moved and the spins started along c. All the others leave it out.", "The hull is built from a list of measured and predicted phases of these elements, in the same method. Most of those were relaxed by a learned potential and then loosely by DFT, which in a few left the potential's cell as it was.", "The energies of the metals with a U, and of O₂, F₂ and Cl₂, each have a shift that is fitted to measured formation enthalpies.", "A label such as Ba1 counts that element's sites, in the structure's order.", "The formation energy is relative to bcc Ba, fcc Ca, uranium's fitted energy and O₂'s fitted energy.", "The moments on uranium are the spins alone, without the orbital moment, which opposes the spin and is usually as large or larger. The real moments on uranium, and their order, may be quite different, or they may vanish.", "Uranium has no stable isotope, so this crystal is radioactive.", "Its band edges weren't searched for again with spin–orbit coupling, so its gap with that may be too wide. Its two gaps alone don't show whether spin–orbit coupling has inverted the bands.", "The formation energy isn't corrected for spin–orbit coupling.", "In our tests on UO₂, CeO₂ and CeF₃, the gap in r²SCAN+U was about 1 to 3 eV too narrow (against the measured gaps in Chen and Kaltsoyannis, J. Phys. Chem. C 126, 11426, 2022; Lukens et al., Chemical Science, 2023; and Itoh et al., Journal of Luminescence, 2009).", "With spin–orbit coupling a gap in r²SCAN+U is usually too narrow, unless the bands are inverted, so it needn't be nearer the real one than the gap without.", "r²SCAN+U can choose the wrong magnetic order, or give one to a crystal that really has none.", "With a U, an order of the f orbitals can distort a crystal far more than it really does."], "caution": "Some of these results are doubtful; see the notes after them.", "values": {"formation_energy_eV_per_atom": -3.475, "energy_above_hull_meV_per_atom": 0, "band_gap_eV": 0.67, "density_g_per_cm3": 7.35, "volume_Å3_per_atom": 16.89, "magnetic_order": "ferromagnetic", "kind_of_order_is_decided_in_this_method": false, "net_moment_μB_per_formula_unit": 4.0, "band_gap_with_spin_orbit_eV": 0.31, "dimensions_of_bonding": 3, "is_polar": false, "nearest_neighbours_Å": {"U–O": 2.05, "Ca–O": 2.33, "Ba–O": 2.67}, "neighbours": {"Ba1": "11 O (5 at 2.71 to 2.80 and 6 at 3.14 to 3.41 Å) [1 more O at 3.56 Å]", "Ba2 and Ba3": "11 O at 2.67 to 3.43 Å [1 more O at 3.54 to 3.58 Å]", "Ca1 and Ca2": "6 O at 2.33 to 2.42 Å [CaO₆ octahedron]", "U1, U2 and U3": "6 O at 2.05 to 2.25 Å [UO₆ octahedron]", "U4": "6 O (2 at 2.13, 2 at 2.29 and 2 at 2.34 Å) [UO₆ octahedron]", "O1 and O2": "1 U at 2.05 to 2.10 Å, 1 Ca at 2.38 to 2.42 Å and 3 Ba (1 at 2.69 to 2.71 and 2 at 3.15 Å)", "O3 and O4": "2 U at 2.19 to 2.29 Å (159 to 160° apart) and 4 Ba (2 at 2.78 to 2.84 and 2 at 3.39 to 3.43 Å)", "O5 and O6": "1 U at 2.09 to 2.13 Å, 1 Ca at 2.33 to 2.37 Å and 4 Ba (2 at 2.78 to 2.84 and 2 at 3.40 to 3.43 Å)", "O7": "2 U at 2.16 and 2.34 Å (153° apart) and 3 Ba (1 at 2.67, 1 at 3.14 and 1 at 3.16 Å)"}, "shortest_distances_of_other_pairs_Å": {"Ba–Ca": 3.74, "Ba–U": 3.75}, "lowest_mixture_of_other_formulas": [{"formula": "Ba3CaU2O9", "space_group": "P-3m1", "share_of_atoms": 0.75, "formation_energy_eV_per_atom": -3.456, "structure_is_from": "Alexandria"}, {"formula": "BaUO3", "space_group": "Pnma", "share_of_atoms": 0.25, "formation_energy_eV_per_atom": -3.439, "structure_is_from": "the Materials Project"}], "energy_above_that_mixture_meV_per_atom": -23}, "structure": {"cell": {"a": 12.483, "b": 12.387, "c": 8.739, "beta": 90}, "sites": [["Ba", "4i", 0.2456, 0, 0.2492], ["Ba", "4i", 0.2544, 0, 0.7448], ["Ba", "8j", 0.0051, 0.2499, 0.2517], ["Ca", "2a", 0, 0, 0], ["Ca", "2d", 0, 0.5, 0.5], ["U", "2b", 0, 0.5, 0], ["U", "2c", 0, 0, 0.5], ["U", "4e", 0.25, 0.25, 0], ["U", "4f", 0.25, 0.25, 0.5], ["O", "4i", 0.0393, 0, 0.7339], ["O", "4i", 0.4624, 0, 0.2287], ["O", "8j", 0.1222, 0.122, 0.4527], ["O", "8j", 0.1241, 0.3756, 0.0453], ["O", "8j", 0.1316, 0.3701, 0.4565], ["O", "8j", 0.1341, 0.1321, 0.043], ["O", "8j", 0.2082, 0.2508, 0.7605]], "relaxed_in": "r²SCAN+U (U = 1 eV on uranium)", "before_relaxation": {"source": "a calculated one from the Alexandria database", "space_group": "Im-3m", "cell": {"a": 8.856}, "sites": [["Ba", "8c", 0.25, 0.25, 0.25], ["Ca", "2a", 0, 0, 0], ["U", "6b", 0, 0.5, 0.5], ["O", "12d", 0.25, 0, 0.5], ["O", "12e", 0.2635, 0, 0]]}}, "notes_on_the_results": {"notes": ["Opposed spins lay about as low or lower in the rougher runs, and that order may not have been relaxed in the structure by which parallel spins then gained, so the kind of order isn't decided.", "The crystal's relaxation began in space group Im-3m with 20 atoms in the primitive cell, and didn't keep that symmetry.", "Through their 11 O, Ba1 and Ba2 each share faces with 4 Ba, 1 Ca and 5 U, edges with 2 Ba, 1 Ca and 1 U, and corners with 10 Ba. Through its 11 O, Ba3 shares faces with 4 Ba, 2 Ca and 4 U, edges with 2 Ba and 2 U, and corners with 10 Ba. Through its 6 O, each Ca shares faces with 6 Ba, edges with 2 Ba, and corners with 6 U. Through its 6 O, each U shares faces with 6 Ba, edges with 2 Ba, and corners with 2 Ca and 4 U (U–O–U 153 to 160°).", "Another structure of this formula, one from Alexandria in space group I4/mmm, lies 37 meV per atom above the crystal.", "Occupations of the f shells' natural orbitals, out of 1 for each spin, with U = 1 eV on uranium: U4, majority 0.98, 0.96, 0.22, 0.12, 0.10, 0.04 × 2 and minority 0.15, 0.10, 0.09, 0.05, 0.04, 0.03, 0.00; U3, majority 1.00, 0.28, 0.24, 0.18, 0.10, 0.08, 0.07 and minority 0.22, 0.17, 0.14, 0.09, 0.08, 0.06, 0.00; U1, majority 1.00, 0.32, 0.19 × 2, 0.09 × 2, 0.06 and minority 0.24, 0.16, 0.15, 0.09, 0.08, 0.06, 0.00; U2, majority 1.00, 0.28, 0.24, 0.20, 0.09 × 2, 0.07 and minority 0.21, 0.16, 0.15, 0.08 × 2, 0.06, 0.00. These 5f orbitals are found without spin–orbit coupling, which would mix them, so the real states are combinations of them.", "The electrons with a U may settle in several states, and this is the lowest that a search found in this cell. The orbitals with a U have less symmetry than the starting structure, and the atoms were free to follow.", "Whether the band gap is direct is left open, since the calculated cell is nearly 4 copies of a smaller one, whose bands it folds together."]}, "run_times": {"relaxation_and_ground_state": ["The learned potential PET-OMat, first guess at the structure, which DFT may not use (20 atoms): 6 s on 4 vCPUs (Intel Xeon).", "r²SCAN+U single point, 5 runs (20 atoms): from 31 s to 4.2 min (both of those: 3×3×3 k-mesh, spin-polarised) on 4 vCPUs (Intel Xeon), summing to 11 min.", "r²SCAN+U single point, 48 runs: from 28 s (20 atoms, 5×5×5 k-mesh, spin-polarised, light settings) to 35 min (40 atoms, 54 k-points, spin-polarised) on 16 vCPUs, summing to 3.0 h.", "r²SCAN+U search for the lowest filling of the orbitals, 3 runs (spin-polarised, light settings): from 6.3 min (20 atoms, 2×2×2 k-mesh) to 16 min (40 atoms, 4 k-points) on 4 vCPUs (Intel Xeon), summing to 31 min.", "r²SCAN+U relaxation, 13 runs (spin-polarised): from 89 s (20 atoms, 5×5×5 k-mesh, 4 steps) to 21 min (20 atoms, 108 k-points, 22 steps) on 16 vCPUs, summing to 2.1 h.", "r²SCAN+U relaxation, 7 runs (40 atoms, spin-polarised): from 17 min (54 k-points, 2 steps) to 1.7 h (30 k-points, 24 steps) on 32 vCPUs, summing to 5.3 h.", "r²SCAN+U relaxation, unconverged, 3 runs (spin-polarised, 30 steps): from 18 min (40 atoms, 30 k-points) to 2.0 h (40 atoms, 32 k-points) on 16 vCPUs, summing to 2.9 h.", "r²SCAN+U relaxation, unconverged (40 atoms, 54 k-points, spin-polarised, 30 steps): 92 min on 32 vCPUs (AMD EPYC).", "r²SCAN+U relaxation, with its SCF unconverged, 7 runs (40 atoms, spin-polarised): from 5.4 min (32 k-points) to 13 min (54 k-points) on 16 vCPUs (Intel Xeon), summing to 61 min.", "r²SCAN+U relaxation, stopped by an error (40 atoms, 54 k-points, spin-polarised): 12 min on 16 vCPUs (Intel Xeon).", "r²SCAN+U single point with band energies, 3 runs (40 atoms, spin-polarised): from 2.4 min (16 k-points, bands at 14 k-points) to 4.0 min (54 k-points, bands at 76 k-points) on 16 vCPUs, summing to 10 min.", "r²SCAN+U+SOC single point with band energies (40 atoms, 16 k-points, bands at 14 k-points): 55 min on 32 vCPUs (Intel Xeon).", "Together these used 399 vCPU-hours."]}}